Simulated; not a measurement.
{"formula": "Ba21Al40", "space_group": "P31m", "property": "pair of antisites", "of": {"defect": "Al and Ba on each other's sites", "charge": 0}, "method": {"name": "r²SCAN supercell, relaxed in a fixed cell", "program": "dft", "known_error": "It wasn't checked against measurement; in our tests larger cells changed it by up to 0.52 eV, and may change it by more where the two atoms aren't neighbours or leave their sites."}, "notes": ["Two nearby atoms of unlike elements, from among Al and Ba, were exchanged in a supercell of 61 atoms that repeats every 10.6 Å, and all atoms were relaxed in the fixed cell.", "An element's sites are numbered in the order in which the structure lists them."], "structure": {"cell": {"a": 10.588, "c": 17.35}, "sites": [["Ba", "1a", 0, 0, 0], ["Ba", "1a", 0, 0, 0.2161], ["Ba", "2b", "1/3", "2/3", 0.0012], ["Ba", "2b", "1/3", "2/3", 0.2173], ["Ba", "3c", 0.3218, 0, 0.7153], ["Ba", "3c", 0.328, 0, 0.3214], ["Ba", "3c", 0.3326, 0, 0.93], ["Ba", "3c", 0.6647, 0, 0.4299], ["Ba", "3c", 0.6717, 0, 0.642], ["Al", "1a", 0, 0, 0.4263], ["Al", "1a", 0, 0, 0.6278], ["Al", "1a", 0, 0, 0.7907], ["Al", "2b", "1/3", "2/3", 0.4207], ["Al", "2b", "1/3", "2/3", 0.6701], ["Al", "3c", 0.1979, 0, 0.5289], ["Al", "3c", 0.4905, 0, 0.1102], ["Al", "3c", 0.6654, 0, 0.2238], ["Al", "3c", 0.6718, 0, 0.9956], ["Al", "3c", 0.754, 0, 0.8455], ["Al", "6d", 0.1548, 0.3333, 0.112], ["Al", "6d", 0.1652, 0.5017, 0.5382], ["Al", "6d", 0.1865, 0.6652, 0.8111]], "relaxed_in": "r²SCAN", "starting_structure": "a measured one from the Crystallography Open Database"}, "values": {"energy_to_exchange_two_nearby_atoms_eV": 1.52}, "ground_state": {"method": "r²SCAN", "program": "dft", "energy_above_hull_meV_per_atom": 0, "magnetic_order": "none"}, "notes_on_the_results": {"notes": ["The cheapest pair that stays exchanged is Al3–Ba5 (3.65 Å), whose exchange takes 1.52 eV.", "The mean distance to the atoms that were nearest to each site goes from 2.79 to 3.41 Å with Ba on Al3's site (4 Al, which end at 3.30 to 3.51 Å) and from 3.64 to 3.66 Å with Al on Ba5's site (4 Ba and 12 Al, which end at 2.83 to 4.84 Å). Those atoms are each site's nearest before the swap, and needn't be so afterwards. The distances that shorten by 0.4 Å or more, to under 3.6 Å, are 1 Al–Ba from 3.92 to 3.33 Å, 4 Al–Al from 3.51 to 2.79 Å, 2 Al–Al from 3.51 to 2.89 Å and 2 Al–Al from 3.68 to 3.23 Å. In all, 5 Al and 1 Ba move by 0.6 to 1.0 Å.", "One Ba lies 9.4 Å away, about as far as the supercell reaches, yet its bond to one Ba, which is 8.9 Å from the defect, goes from 3.99 to 3.86 Å. So the distortion may be that of the defect and its copies together, and a lone one's may differ. A learned potential (PET-OMat) gave DFT its first guesses, and found no other low minimum by pushing the atoms around this pair, leaving aside any in which it goes back. Also relaxed: Al10–Ba7 (3.49 Å), at the same energy; Al8–Ba6 (3.95 Å), 1.53 eV higher; Al8–Ba6 (3.90 Å), 1.53 eV higher; another Al8–Ba6 (3.90 Å), 1.53 eV higher; another Al8–Ba6 (3.95 Å), 1.53 eV higher; Al6–Ba6 (6.06 Å) from its first guess, 1.78 eV higher; Al7–Ba6 (5.99 Å), 1.82 eV higher; Al6–Ba6 (6.06 Å) from a pushed guess, 1.84 eV higher; Al11–Ba6 (5.96 Å) from its first guess, 1.84 eV higher; Al11–Ba6 (6.03 Å), 1.84 eV higher; Al6–Ba8 (5.23 Å), 1.85 eV higher; another Al6–Ba8 (5.23 Å), 1.85 eV higher; and 4 more. Part of that comparison is only on the relaxation's coarser k-points. Al8–Ba2 (3.55 Å), Al1–Ba8 (3.55 Å), Al6–Ba6 (3.85 Å), Al7–Ba6 (4.05 Å), Al11–Ba6 (3.98 Å), Al12–Ba6 (4.17 Å), Al6–Ba8 (3.54 Å), Al4–Ba8 (3.52 Å), another Al8–Ba2 (3.55 Å), another Al1–Ba8 (3.55 Å) and another Al4–Ba8 (3.52 Å) don't count, since on relaxing one of the two atoms goes back to its own site. Al8–Ba6 (3.95 Å), which is much dearer, fails a check, so its own energy is unsure. Of the 35 atoms over 5.0 Å away, it moves 10 by more than the 0.5 Å that is allowed. The largest such move is Al's 0.96 Å, so the supercell may be too small for it, or the crystal unstable. Further pairs were relaxed only with that potential, which puts Al11–Ba2 (3.55 Å), Al1–Ba2 (3.65 Å), Al13–Ba7 (3.69 Å) and 91 more higher, though it can misrank them, but can't rule out Al13–Ba1 (5.85 Å)."]}, "run_times": {"this_property": ["The learned potential PET-OMat, relaxations of a supercell with an antisite pair, 2 runs (61 atoms): 2.7 min (13 defect positions) and 4.2 min (107 defect positions) on 16 vCPUs (AMD EPYC).", "r²SCAN relaxation in a fixed cell, 24 runs (61 atoms, 12 k-points): from 26 s (5 steps) to 3.0 min (23 steps) on 16 vCPUs (AMD EPYC), summing to 32 min.", "r²SCAN single point, 8 runs (61 atoms): from 13 s (12 k-points) to 3.9 min (144 k-points) on 16 vCPUs, summing to 19 min.", "Together these used 15 vCPU-hours.", "Its runs, timed or not, include those on the perfect crystal."]}}